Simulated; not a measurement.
{"formula": "LaZn3As3", "space_group": "Pnma", "property": "infrared spectrum", "method": {"name": "r²SCAN, from the harmonic vibrations at Γ and the Born charges", "program": "dft", "known_error": "In our tests of r²SCAN on 200 measured infrared and Raman lines of 41 crystals, half of the frequencies were within 1.6% and nine in ten within 7%, soft ones worst, but no intensity was compared with a measurement."}, "notes": ["By symmetry, the optical modes are 14Ag + 7B1g + 14B2g + 7B3g, seen in Raman spectra alone; 13B1u + 6B2u + 13B3u, seen in infrared spectra alone; and 7Au, seen in neither.", "Only a few kinds of bond are examined in naming a mode's motion, so it may also stretch others.", "The lines are at their harmonic, transverse frequencies. Stability away from Γ wasn't calculated. Intensities are areas, averaged over directions and for a mole of the formula as it's written. A relative one has the largest as 100, and is null where symmetry forbids the line. Brackets give the direction of the field that is absorbed. Only the main shares of the kinetic energy are given."], "caution": "The crystal's structure or ground state is in some doubt; see the notes after the results.", "structure": {"cell": {"a": 12.613, "b": 4.1, "c": 11.563}, "sites": [["La", "4c", 0.1622, 0.25, 0.0602], ["Zn", "4c", 0.0511, 0.25, 0.7655], ["Zn", "4c", 0.2211, 0.25, 0.3485], ["Zn", "4c", 0.4339, 0.25, 0.9643], ["As", "4c", 0.138, 0.25, 0.5664], ["As", "4c", 0.3543, 0.25, 0.7634], ["As", "4c", 0.4139, 0.25, 0.382]], "relaxed_in": "r²SCAN", "starting_structure": "a measured one from the Crystallography Open Database"}, "values": {"infrared_active_lines": 32, "strongest_line_cm-1": 168, "its_intensity_km_per_mol": 431, "total_intensity_km_per_mol": 2537, "highest_polar_longitudinal_frequency_cm-1": 242, "lines": [{"frequency_cm-1": 39, "symmetry": "Ag", "relative_intensity": null, "raman_active": true, "kinetic_energy": "Zn 36%, La 33%, As 31%"}, {"frequency_cm-1": 40, "symmetry": "B3u (∥ a)", "relative_intensity": 1, "raman_active": false, "kinetic_energy": "Zn 38%, As 34%, La 28%"}, {"frequency_cm-1": 42, "symmetry": "Au", "relative_intensity": null, "raman_active": false, "kinetic_energy": "Zn 48%, As 46%"}, {"frequency_cm-1": 46, "symmetry": "B2g", "relative_intensity": null, "raman_active": true, "kinetic_energy": "Zn 43%, As 32%, La 25%"}, {"frequency_cm-1": 46, "symmetry": "B1u (∥ c)", "relative_intensity": 0, "raman_active": false, "kinetic_energy": "La 50%, Zn 28%, As 22%"}, {"frequency_cm-1": 50, "symmetry": "B3g", "relative_intensity": null, "raman_active": true, "kinetic_energy": "La 40%, As 32%, Zn 28%"}, {"frequency_cm-1": 51, "symmetry": "Au", "relative_intensity": null, "raman_active": false, "kinetic_energy": "As 36%, Zn 34%, La 30%"}, {"frequency_cm-1": 52, "symmetry": "B2u (∥ b)", "relative_intensity": 0, "raman_active": false, "kinetic_energy": "Zn 52%, As 45%"}, {"frequency_cm-1": 62, "symmetry": "B1g", "relative_intensity": null, "raman_active": true, "kinetic_energy": "La 44%, Zn 29%, As 27%"}, {"frequency_cm-1": 65, "symmetry": "Ag", "relative_intensity": null, "raman_active": true, "kinetic_energy": "As 43%, Zn 41%, La 17%"}, {"frequency_cm-1": 66, "symmetry": "Ag", "relative_intensity": null, "raman_active": true, "kinetic_energy": "La 55%, Zn 24%, As 21%"}, {"frequency_cm-1": 67, "symmetry": "B3u (∥ a)", "relative_intensity": 6, "raman_active": false, "kinetic_energy": "Zn 46%, As 39%, La 15%"}, {"frequency_cm-1": 68, "symmetry": "B2g", "relative_intensity": null, "raman_active": true, "kinetic_energy": "La 53%, Zn 30%, As 17%"}, {"frequency_cm-1": 71, "symmetry": "B1g", "relative_intensity": null, "raman_active": true, "kinetic_energy": "Zn 55%, As 42%"}, {"frequency_cm-1": 75, "symmetry": "B1u (∥ c)", "relative_intensity": 0, "raman_active": false, "kinetic_energy": "Zn 47%, As 44%"}, {"frequency_cm-1": 75, "symmetry": "B2g", "relative_intensity": null, "raman_active": true, "kinetic_energy": "Zn 53%, As 34%"}, {"frequency_cm-1": 78, "symmetry": "B3g", "relative_intensity": null, "raman_active": true, "kinetic_energy": "Zn 60%, As 39%"}, {"frequency_cm-1": 79, "symmetry": "B1g", "relative_intensity": null, "raman_active": true, "kinetic_energy": "As 46%, Zn 41%"}, {"frequency_cm-1": 81, "symmetry": "B3u (∥ a)", "relative_intensity": 14, "raman_active": false, "kinetic_energy": "Zn 41%, La 38%, As 21%"}, {"frequency_cm-1": 82, "symmetry": "Au", "relative_intensity": null, "raman_active": false, "kinetic_energy": "Zn 60%, As 40%"}, {"frequency_cm-1": 83, "symmetry": "B1u (∥ c)", "relative_intensity": 19, "raman_active": false, "kinetic_energy": "Zn 59%, La 23%, As 18%"}, {"frequency_cm-1": 84, "symmetry": "Ag", "relative_intensity": null, "raman_active": true, "kinetic_energy": "Zn 74%, As 23%"}, {"frequency_cm-1": 84, "symmetry": "B2u (∥ b)", "relative_intensity": 3, "raman_active": false, "kinetic_energy": "Zn 61%, As 34%"}, {"frequency_cm-1": 87, "symmetry": "B3g", "relative_intensity": null, "raman_active": true, "kinetic_energy": "As 53%, Zn 45%"}, {"frequency_cm-1": 91, "symmetry": "Au", "relative_intensity": null, "raman_active": false, "kinetic_energy": "La 60%, Zn 32%"}, {"frequency_cm-1": 96, "symmetry": "B2u (∥ b)", "relative_intensity": 19, "raman_active": false, "kinetic_energy": "La 65%, Zn 25%"}, {"frequency_cm-1": 97, "symmetry": "B3g", "relative_intensity": null, "raman_active": true, "kinetic_energy": "La 56%, Zn 28%, As 16%"}, {"frequency_cm-1": 97, "symmetry": "B1g", "relative_intensity": null, "raman_active": true, "kinetic_energy": "La 38%, Zn 36%, As 26%"}, {"frequency_cm-1": 99, "symmetry": "Ag", "relative_intensity": null, "raman_active": true, "kinetic_energy": "Zn 41%, La 38%, As 21%"}, {"frequency_cm-1": 99, "symmetry": "B1u (∥ c)", "relative_intensity": 5, "raman_active": false, "kinetic_energy": "Zn 48%, As 38%"}, {"frequency_cm-1": 100, "symmetry": "B2g", "relative_intensity": null, "raman_active": true, "kinetic_energy": "Zn 56%, La 29%, As 16%"}, {"frequency_cm-1": 103, "symmetry": "B3u (∥ a)", "relative_intensity": 29, "raman_active": false, "kinetic_energy": "Zn 48%, As 30%, La 22%"}, {"frequency_cm-1": 104, "symmetry": "B1u (∥ c)", "relative_intensity": 19, "raman_active": false, "kinetic_energy": "Zn 67%, La 17%, As 16%"}, {"frequency_cm-1": 107, "symmetry": "B2g", "relative_intensity": null, "raman_active": true, "kinetic_energy": "As 43%, Zn 32%, La 25%"}, {"frequency_cm-1": 108, "symmetry": "B3u (∥ a)", "relative_intensity": 3, "raman_active": false, "kinetic_energy": "Zn 66%, As 27%"}, {"frequency_cm-1": 111, "symmetry": "B1u (∥ c)", "relative_intensity": 22, "raman_active": false, "kinetic_energy": "La 40%, Zn 31%, As 29%"}, {"frequency_cm-1": 114, "symmetry": "B2g", "relative_intensity": null, "raman_active": true, "kinetic_energy": "Zn 65%, As 32%"}, {"frequency_cm-1": 116, "symmetry": "B3u (∥ a)", "relative_intensity": 0, "raman_active": false, "kinetic_energy": "Zn 51%, As 37%"}, {"frequency_cm-1": 122, "symmetry": "Ag", "relative_intensity": null, "raman_active": true, "kinetic_energy": "Zn 66%, As 24%"}, {"frequency_cm-1": 125, "symmetry": "B3u (∥ a)", "relative_intensity": 30, "raman_active": false, "kinetic_energy": "As 40%, La 33%, Zn 27%"}, {"frequency_cm-1": 135, "symmetry": "Ag", "relative_intensity": null, "raman_active": true, "kinetic_energy": "Zn 47%, As 28%, La 25%"}, {"frequency_cm-1": 136, "symmetry": "B2g", "relative_intensity": null, "raman_active": true, "kinetic_energy": "Zn 74%"}, {"frequency_cm-1": 138, "symmetry": "B1u (∥ c)", "relative_intensity": 6, "raman_active": false, "kinetic_energy": "Zn 52%, As 33%"}, {"frequency_cm-1": 139, "symmetry": "Ag", "relative_intensity": null, "raman_active": true, "kinetic_energy": "Zn 70%, As 20%"}, {"frequency_cm-1": 143, "symmetry": "B2g", "relative_intensity": null, "raman_active": true, "kinetic_energy": "Zn 57%, La 23%, As 20%"}, {"frequency_cm-1": 163, "symmetry": "B3u (∥ a)", "relative_intensity": 3, "raman_active": false, "kinetic_energy": "Zn 55%, As 44%", "motion": "stretches Zn–As"}, {"frequency_cm-1": 164, "symmetry": "B1u (∥ c)", "relative_intensity": 23, "raman_active": false, "kinetic_energy": "As 77%, Zn 23%", "motion": "stretches Zn–As"}, {"frequency_cm-1": 166, "symmetry": "B2g", "relative_intensity": null, "raman_active": true, "kinetic_energy": "As 62%, Zn 37%", "motion": "stretches Zn–As"}, {"frequency_cm-1": 167, "symmetry": "B2u (∥ b)", "relative_intensity": 57, "raman_active": false, "kinetic_energy": "As 52%, Zn 47%", "motion": "stretches Zn–As"}, {"frequency_cm-1": 167, "symmetry": "Au", "relative_intensity": null, "raman_active": false, "kinetic_energy": "As 52%, Zn 48%", "motion": "stretches Zn–As"}, {"frequency_cm-1": 168, "symmetry": "B1u (∥ c)", "relative_intensity": 100, "raman_active": false, "kinetic_energy": "As 53%, Zn 45%", "motion": "stretches Zn–As"}, {"frequency_cm-1": 173, "symmetry": "Ag", "relative_intensity": null, "raman_active": true, "kinetic_energy": "As 72%, Zn 28%", "motion": "stretches Zn–As"}, {"frequency_cm-1": 173, "symmetry": "B3u (∥ a)", "relative_intensity": 69, "raman_active": false, "kinetic_energy": "As 53%, Zn 38%", "motion": "stretches Zn–As"}, {"frequency_cm-1": 174, "symmetry": "B2g", "relative_intensity": null, "raman_active": true, "kinetic_energy": "As 80%, Zn 16%", "motion": "stretches Zn–As"}, {"frequency_cm-1": 178, "symmetry": "Ag", "relative_intensity": null, "raman_active": true, "kinetic_energy": "As 61%, Zn 39%", "motion": "stretches Zn–As"}, {"frequency_cm-1": 180, "symmetry": "B2g", "relative_intensity": null, "raman_active": true, "kinetic_energy": "As 82%", "motion": "stretches Zn–As"}, {"frequency_cm-1": 181, "symmetry": "Ag", "relative_intensity": null, "raman_active": true, "kinetic_energy": "As 77%, Zn 21%", "motion": "stretches Zn–As"}, {"frequency_cm-1": 188, "symmetry": "B3g", "relative_intensity": null, "raman_active": true, "kinetic_energy": "Zn 59%, As 40%", "motion": "stretches Zn–As"}, {"frequency_cm-1": 188, "symmetry": "B1g", "relative_intensity": null, "raman_active": true, "kinetic_energy": "Zn 60%, As 40%", "motion": "stretches Zn–As"}, {"frequency_cm-1": 196, "symmetry": "Ag", "relative_intensity": null, "raman_active": true, "kinetic_energy": "As 71%, Zn 26%", "motion": "stretches Zn–As"}, {"frequency_cm-1": 197, "symmetry": "B3u (∥ a)", "relative_intensity": 1, "raman_active": false, "kinetic_energy": "As 71%, Zn 23%", "motion": "stretches Zn–As"}, {"frequency_cm-1": 198, "symmetry": "B1u (∥ c)", "relative_intensity": 0, "raman_active": false, "kinetic_energy": "As 81%, Zn 16%", "motion": "stretches Zn–As"}, {"frequency_cm-1": 201, "symmetry": "B1u (∥ c)", "relative_intensity": 3, "raman_active": false, "kinetic_energy": "Zn 61%, As 39%", "motion": "stretches Zn–As"}, {"frequency_cm-1": 202, "symmetry": "B2u (∥ b)", "relative_intensity": 71, "raman_active": false, "kinetic_energy": "As 61%, Zn 38%", "motion": "stretches Zn–As"}, {"frequency_cm-1": 202, "symmetry": "Au", "relative_intensity": null, "raman_active": false, "kinetic_energy": "As 62%, Zn 36%", "motion": "stretches Zn–As"}, {"frequency_cm-1": 204, "symmetry": "B3g", "relative_intensity": null, "raman_active": true, "kinetic_energy": "As 64%, Zn 35%", "motion": "stretches Zn–As"}, {"frequency_cm-1": 204, "symmetry": "B1g", "relative_intensity": null, "raman_active": true, "kinetic_energy": "As 63%, Zn 36%", "motion": "stretches Zn–As"}, {"frequency_cm-1": 204, "symmetry": "Ag", "relative_intensity": null, "raman_active": true, "kinetic_energy": "As 73%, Zn 27%", "motion": "stretches Zn–As"}, {"frequency_cm-1": 205, "symmetry": "B2g", "relative_intensity": null, "raman_active": true, "kinetic_energy": "As 67%, Zn 32%", "motion": "stretches Zn–As"}, {"frequency_cm-1": 207, "symmetry": "B3u (∥ a)", "relative_intensity": 2, "raman_active": false, "kinetic_energy": "As 68%, Zn 30%", "motion": "stretches Zn–As"}, {"frequency_cm-1": 208, "symmetry": "B1u (∥ c)", "relative_intensity": 3, "raman_active": false, "kinetic_energy": "As 60%, Zn 39%", "motion": "stretches Zn–As"}, {"frequency_cm-1": 209, "symmetry": "B2g", "relative_intensity": null, "raman_active": true, "kinetic_energy": "As 54%, Zn 42%", "motion": "stretches Zn–As"}, {"frequency_cm-1": 211, "symmetry": "B3u (∥ a)", "relative_intensity": 41, "raman_active": false, "kinetic_energy": "Zn 65%, As 35%", "motion": "stretches Zn–As"}, {"frequency_cm-1": 216, "symmetry": "Ag", "relative_intensity": null, "raman_active": true, "kinetic_energy": "Zn 60%, As 37%", "motion": "stretches Zn–As"}, {"frequency_cm-1": 219, "symmetry": "B3u (∥ a)", "relative_intensity": 0, "raman_active": false, "kinetic_energy": "As 59%, Zn 39%", "motion": "stretches Zn–As"}, {"frequency_cm-1": 223, "symmetry": "Au", "relative_intensity": null, "raman_active": false, "kinetic_energy": "As 56%, Zn 43%", "motion": "stretches Zn–As"}, {"frequency_cm-1": 223, "symmetry": "B3g", "relative_intensity": null, "raman_active": true, "kinetic_energy": "As 56%, Zn 44%", "motion": "stretches Zn–As"}, {"frequency_cm-1": 224, "symmetry": "B2u (∥ b)", "relative_intensity": 33, "raman_active": false, "kinetic_energy": "As 57%, Zn 43%", "motion": "stretches Zn–As"}, {"frequency_cm-1": 225, "symmetry": "B1g", "relative_intensity": null, "raman_active": true, "kinetic_energy": "As 56%, Zn 43%", "motion": "stretches Zn–As"}, {"frequency_cm-1": 231, "symmetry": "B1u (∥ c)", "relative_intensity": 2, "raman_active": false, "kinetic_energy": "Zn 49%, As 48%", "motion": "stretches Zn–As"}, {"frequency_cm-1": 233, "symmetry": "B2g", "relative_intensity": null, "raman_active": true, "kinetic_energy": "Zn 51%, As 48%", "motion": "stretches Zn–As"}]}, "ground_state": {"method": "r²SCAN", "program": "dft", "energy_above_hull_meV_per_atom": 0, "magnetic_order": "none"}, "notes_on_the_results": {"notes": ["The Born charges, as means over directions and each element's atoms, are 4.78 for La, 1.96 for Zn and −3.55 for As. A line's dipole needn't follow from the mean Born charges, since their principal values run from 1.62 to 2.57 for Zn and from −4.54 to −2.47 for As.", "The remaining notes are on the crystal's structure and ground state.", "In r²SCAN, a gap as narrow as this crystal's is often half the real one, or less."]}, "run_times": {"this_property": ["r²SCAN DFPT Γ-point phonons, permittivity and Born charges with their ground state (28 atoms, 84 k-points, 336-point k-mesh for the density and further k-points of its own for the field's response): 8.5 min on 16 vCPUs (AMD EPYC)."]}}